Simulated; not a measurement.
{"formula": "Sc3Ni2Ir", "space_group": "P-3m1", "property": "relaxed structure and formation energy", "method": {"name": "r²SCAN", "program": "dft", "known_error": "On magnetic metals in our tests, it missed measured formation enthalpies by 0.08 eV per atom and volumes by 2% on average. Its competing phases and elements may have used any of our builds. Put on one zero, their energies agreed within 0.13 meV per atom in nine of ten, but about one magnetic run in fifty ended in another state."}, "notes": ["A learned potential took the relaxation's first steps, and DFT finished it. No distortion of lower symmetry was looked for, except any that an order of spins or orbitals brings, so the crystal may be unstable against one.", "The values with spin–orbit coupling rest on a further run, with no atom moved and the spins started along c. All the others leave it out.", "The hull is built from a list of measured and predicted phases of these elements, in the same method. Most of those were relaxed by a learned potential and then loosely by DFT, which in a few left the potential's cell as it was.", "In our tests the cohesive energies of 22 transition metals missed by 0.4 eV per atom on average, and a compound carries its elements' errors in proportion.", "The states at the Fermi level are averaged over about 0.1 eV.", "A label such as Sc1 counts that element's sites, in the structure's order.", "The formation energy is relative to hcp Sc (ferromagnetic in r²SCAN, unlike the real metal; the moments lower that metal by about 40 meV per Sc atom), ferromagnetic fcc Ni and fcc Ir.", "Our list of phases has no other structure of this formula, so none was compared."], "caution": "Some of these results are doubtful; see the notes after them.", "structure": {"cell": {"a": 4.488, "c": 11.012}, "sites": [["Sc", "2c", 0, 0, 0.2472], ["Sc", "2d", "1/3", "2/3", 0.0815], ["Sc", "2d", "1/3", "2/3", 0.5838], ["Ni", "1a", 0, 0, 0], ["Ni", "1b", 0, 0, 0.5], ["Ni", "2d", "1/3", "2/3", 0.8328], ["Ir", "2d", "1/3", "2/3", 0.3325]], "relaxed_in": "r²SCAN", "before_relaxation": {"source": "a calculated one from the Alexandria database", "space_group": "P-3m1", "cell": {"a": 4.522, "c": 11.06}, "sites": [["Sc", "2c", 0, 0, 0.2475], ["Sc", "2d", "1/3", "2/3", 0.0817], ["Sc", "2d", "1/3", "2/3", 0.5838], ["Ni", "1a", 0, 0, 0], ["Ni", "1b", 0, 0, 0.5], ["Ni", "2d", "1/3", "2/3", 0.833], ["Ir", "2d", "1/3", "2/3", 0.3326]]}}, "values": {"formation_energy_eV_per_atom": -0.703, "energy_above_hull_meV_per_atom": 3, "cohesive_energy_eV_per_atom": 5.46, "band_gap_eV": 0.0, "states_at_fermi_level_per_eV_per_atom": 0.57, "unenhanced_sommerfeld_coefficient_mJ_per_K2_per_mol_of_atoms": 1.35, "density_g_per_cm3": 7.69, "volume_Å3_per_atom": 16.01, "magnetic_order": "ferrimagnetic", "kind_of_order_is_decided_in_this_method": true, "net_moment_μB_per_formula_unit": 0.14, "formation_energy_with_spin_orbit_eV_per_atom": -0.697, "band_gap_with_spin_orbit_eV": 0.0, "states_at_fermi_level_with_spin_orbit_per_eV_per_atom": 0.58, "dimensions_of_bonding": 3, "is_polar": false, "nearest_neighbours_Å": {"Sc–Ni": 2.72, "Sc–Ir": 2.75}, "neighbours": {"Sc1": "5 Ni (1 at 2.72, 3 at 2.74 and 1 at 2.78 Å), 3 Ir at 2.76 Å and 6 Sc (3 at 3.17 and 3 at 3.19 Å)", "Sc2": "7 Ni (4 at 2.74 and 3 at 2.76 Å), 1 Ir at 2.76 Å and 6 Sc (3 at 3.15 and 3 at 3.17 Å)", "Sc3": "4 Ni (1 at 2.74 and 3 at 2.75 Å), 4 Ir (3 at 2.75 and 1 at 2.77 Å) and 6 Sc (3 at 3.18 and 3 at 3.19 Å)", "Ni1": "8 Sc (2 at 2.72 and 6 at 2.74 Å) and 6 Ni at 3.18 Å", "Ni2": "8 Sc (6 at 2.75 and 2 at 2.78 Å) and 6 Ir at 3.18 Å", "Ni3": "8 Sc (5 at 2.74 and 3 at 2.76 Å), 3 Ir at 3.17 Å and 3 Ni at 3.18 Å", "Ir": "8 Sc (3 at 2.75, 4 at 2.76 and 1 at 2.77 Å) and 6 Ni (3 at 3.17 and 3 at 3.18 Å)"}, "lowest_mixture_of_other_formulas": [{"formula": "Sc2NiIr", "space_group": "Fm-3m", "share_of_atoms": 0.667, "formation_energy_eV_per_atom": -0.826, "structure_is_from": "the Materials Project"}, {"formula": "ScNi", "space_group": "Pm-3m", "share_of_atoms": 0.333, "formation_energy_eV_per_atom": -0.466, "structure_is_from": "the Materials Project"}], "energy_above_that_mixture_meV_per_atom": 3}, "notes_on_the_results": {"notes": ["The relaxed crystal is itself among the listed phases, one from Alexandria.", "DFT often gives a metal weak moments that the real one lacks, so this one's may not be real."]}, "run_times": {"relaxation_and_ground_state": ["The learned potential PET-OMat, first guess at the structure, which DFT may not use (12 atoms): 8 s on 4 vCPUs (AMD EPYC).", "r²SCAN single point (12 atoms, 75 k-points, spin-polarised): 2.9 min on 4 vCPUs (AMD EPYC).", "r²SCAN single point, 3 runs (24 atoms, 128 k-points, spin-polarised, light settings): 2.0 to 5.3 min each on 16 vCPUs (AMD EPYC), summing to 9.6 min.", "r²SCAN relaxation (12 atoms, 243 k-points, spin-polarised, 4 steps): 17 s on 16 vCPUs (AMD EPYC).", "r²SCAN single point, 4 runs (12 atoms, light settings): from 8 s (243 k-points) to 23 s (243 k-points, spin-polarised) on 4 vCPUs (AMD EPYC), summing to 69 s.", "r²SCAN single point, 3 runs (spin-polarised): from 23 s (12 atoms, 605 k-points) to 1.9 min (48 atoms, 64 k-points, light settings) on 16 vCPUs (AMD EPYC), summing to 3.0 min.", "r²SCAN single point with band energies (12 atoms, 605 k-points, bands at 139 k-points, spin-polarised): 33 s on 16 vCPUs (AMD EPYC).", "r²SCAN single point with density of states (12 atoms, 144 k-points, 1,152-point k-mesh for the density of states, spin-polarised): 17 s on 16 vCPUs (AMD EPYC).", "r²SCAN+SOC single point with density of states (12 atoms, 144 k-points, 1,152-point k-mesh for the density of states): 46 s on 16 vCPUs (AMD EPYC).", "Together these used 4.1 vCPU-hours."]}}